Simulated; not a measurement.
{"formula": "BaMgCu", "space_group": "P-62m", "property": "optical response and colour of a metal", "method": {"name": "r²SCAN", "program": "dft", "known_error": "In our tests on 21 metals, its reflectance near 633 nm missed the measured one by 4 percentage points in the median, but by 19 to 28 in copper, TiN and AuAl₂, and in an earlier test by 38 in VN."}, "notes": ["The spectrum is that of independent particles, without local fields or spin–orbit coupling. The free electrons' damping isn't calculated, but taken as 0.1 eV. The transitions between bands are smeared by 0.1 eV, and their lifetimes, which would smooth peaks and dips, are left out.", "A reflectance is a flat surface's at normal incidence, and the colour is that of its mirror reflection in daylight. They and ε are means over polarisations. The film is free-standing and has that mean ε, and the sunlight is AM1.5G. The sphere is far smaller than the wavelength, and a value for a range is a mean over photon energy. The dip is the lowest clear local minimum from 390 to 750 nm, and its place is only rough.", "r²SCAN puts the filled d bands of Cu too high, so any transitions from them begin too low, in a true metal by some tenths of an eV.", "The lowest plasmon is taken as the first energy at which ε₁ rises through zero with an ε₂ under 2, or under 5 if that zero is sharp. The strongest peak of energy loss can lie far higher. Over 8 eV ε₁ often grazes zero, so the plasmon can be many eV wide, and another zero could have counted. Its energy hasn't been tested against measurement."], "structure": {"cell": {"a": 8.26, "c": 4.359}, "sites": [["Ba", "3f", 0.42, 0, 0], ["Mg", "3g", 0.7822, 0, 0.5], ["Cu", "1a", 0, 0, 0], ["Cu", "2d", "1/3", "2/3", 0.5]], "relaxed_in": "r²SCAN", "starting_structure": "a calculated one from the Alexandria database"}, "values": {"unscreened_plasma_energy_of_free_electrons_eV": 3.05, "least_unscreened_plasma_energy_over_polarisations_eV": 2.76, "polarisation_of_plasmon_and_onset": "along c", "lowest_plasmon_eV": 9.26, "interband_onset_eV": null, "reflectance_percent": {"450 nm": 44, "550 nm": 62, "633 nm": 67, "650 nm": 67}, "permittivity_at_633_nm": {"ε1": -10, "ε2": 13}, "dip_in_reflectance": {"wavelength_nm": 400, "reflectance_percent": 43}, "interband_ε2": {"0.5 eV": 83, "0.75 eV": 52, "1 eV": 32, "1.25 eV": 15, "1.5 eV": 18, "2 eV": 12, "3 eV": 6.8, "5 eV": 2.5}, "plasmonic_quality_−ε1/ε2_at_633_nm": 0.81, "colour_CIELAB": {"L*": 83, "a*": -1, "b*": 16, "C*": 16}, "sunlight_absorbed_by_an_opaque_piece_percent": 36, "daylight_through_a_10_nm_film_percent": 42, "width_of_hyperbolic_range_eV": 0.0, "absorption_of_a_small_sphere_in_water_um2_per_um3": {"400 to 700 nm": 32, "700 to 1350 nm": 6.2}, "mean_interband_ε2_from_800_to_2500_nm": 36}, "ground_state": {"method": "r²SCAN", "program": "dft", "energy_above_hull_meV_per_atom": 96, "magnetic_order": "none"}, "notes_on_the_results": {"notes": ["The free electrons' plasma energy is 3.05 eV (2.8 across c and 3.6 along c). The plasmon is given for light polarised along c, where the crystal conducts best. That polarisation's ε₁ first rises through zero at 3.01 eV, but with an ε₂ of 6.9 that is too damped to count as a plasmon. The lowest zero that is sharp, or has little loss, is the plasmon at 9.26 eV.", "Up to 8 eV, the mean ε₂ of the transitions between bands has a local peak of 7.9 at 3.4 eV. For light polarised along c, the ε₂ of the transitions between bands is already over 1 at 0.3 eV, the lowest energy that is looked at, so no onset is given. A clear window, in which it stays under 1 just above the plasmon, is looked for only where the plasmon lies under 5 eV.", "At 633 nm, depending on the polarisation, it reflects 66% across c and 69% along c, a contrast of 3 points.", "The absorption of a small sphere of it in water has no strong, clear peak between 0.5 and 5 eV, but rises to 167 μm² per μm³ by 5 eV. The sphere's plasmon needs ε₁ near −3.5 and a small ε₂.", "From 3.02 eV to 3.24 eV, ε₁ is negative for one polarisation and positive for another. But to count as hyperbolic it has to be larger in size than ε₂ in both, and no such range is 0.05 eV wide. Within that stretch it comes nearest at 3.12 eV, where ε is −2.5 + 7.0i across c and 0.56 + 7.6i along c."]}, "run_times": {"this_property": ["r²SCAN single point with independent-particle optics (9 atoms, 270 k-points, 147 bands, k·p interpolation between the k-points): 2.4 min on 4 vCPUs (Intel Xeon)."]}}